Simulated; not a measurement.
{"formula": "Ba2MgCl6", "space_group": "P2_1/c", "property": "orbital make-up of the electronic states", "method": {"name": "r²SCAN+rVV10, with Löwdin's projections of the states", "program": "our DFT code", "known_error": "In our tests on 61 crystals, our DFT code and VASP agreed within 0.05 eV on a centre and 1 point on a share nine times in ten, but another choice of orbitals often changes a share by 10 to 60% of itself, and typically moves a centre by 0.1 eV, or by 0.3 for an early metal's d and 0.7 for a metal's p."}, "notes": ["Our DFT code projects the states on free atoms' orbitals, made orthogonal by Löwdin's method, and our own script averages over energy, so counts and shares are approximate.", "A shell's centre is the mean energy of the middle 80% of its filled states, over all its element's atoms, and its marks are the means around their 10% and 90% points. Its count includes its share of the bonds, so a formally empty shell has one too.", "Energies are from the valence-band top, and states are counted down to −17 eV. A shell may have gaps between its marks, so its centre is a mean and needn't be a level. Weight in a distant band can pull a mark far out, and the centre too.", "The shares of the highest filled and the lowest empty state are means over any states that are degenerate with them. Those within 0.3 eV can differ, since a flatter band nearby can outweigh that state.", "The rest of the states lies in shells that aren't named, such as most elements' outer s, or in no orbital, as between the atoms. Most metals' empty p shells aren't projected on, so their neighbours' counts and shares take in part of that weight.", "The empty d shell of Ba is projected on for the shares, and not for the counts.", "The d shell of Ba is wide enough to take in part of the neighbours' states, so its weight in the filled states can be too high.", "These states are calculated without spin–orbit coupling, which would split Ba 5p.", "The remaining notes are on the crystal's structure and ground state.", "The gap of a halide in r²SCAN+rVV10 is typically 25 to 35% too narrow, by our tests."], "structure": {"cell": {"a": 6.56, "b": 7.861, "c": 11.411, "beta": 123}, "sites": [["Ba", "4e", 0.2841, 0.1001, 0.7411], ["Mg", "2a", 0, 0, 0], ["Cl", "4e", 0.1645, 0.0207, 0.2515], ["Cl", "4e", 0.209, 0.7125, 0.0471], ["Cl", "4e", 0.3605, 0.1631, 0.0426]], "relaxed_in": "r²SCAN+rVV10", "starting_structure": "a calculated one from the Alexandria database"}, "values": {"filled_shells": {"Ba 5p": {"electrons_per_atom": 6.0, "centre_eV": -10.44, "lower_mark_eV": -10.8, "upper_mark_eV": -10.2}, "Cl 3p": {"electrons_per_atom": 5.8, "centre_eV": -1.19, "lower_mark_eV": -2.4, "upper_mark_eV": -0.3}}, "shares_within_0.3_eV_of_the_valence_band_top_percent": {"Cl 3p": 97, "Ba 5d": 1, "the rest": 1}, "shares_within_0.3_eV_of_the_conduction_band_bottom_percent": {"Ba 5d": 79, "Cl 3p": 4, "the rest": 17}, "shares_of_the_highest_filled_state_percent": {"Cl 3p": 98, "Ba 5d": 1, "the rest": 1}, "shares_of_the_lowest_empty_state_percent": {"Ba 5d": 78, "Cl 3p": 3, "the rest": 19}}, "ground_state": {"method": "r²SCAN+rVV10", "program": "our DFT code", "energy_above_hull_meV_per_atom": 6, "magnetic_order": "none"}, "notes_on_the_results": {"notes": ["The highest energy at which Ba 5p holds most of the states is −10.15 eV, and the next band begins 6.95 eV above that."]}, "run_times": {"this_property": ["Our DFT code, r²SCAN+rVV10 single point with density of states, 2 runs (18 atoms, 48 k-points, 378-point k-mesh for the density of states): 76 to 80 s each on 16 vCPUs (Intel Xeon).", "Of these, the runs added for the analysis of the shells (methods run: r²SCAN+rVV10) used 21 vCPU-minutes.", "Of these, the runs added for the analysis of the band edges (methods run: r²SCAN+rVV10) used 20 vCPU-minutes.", "A calculation may also rest on runs that weren't added for it."]}}